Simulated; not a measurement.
{"material": "amorphous Zn₈₀Al₂₀ oxide", "family": "amorphous oxide semiconductors", "design": {"base": "Zn", "second": "Al", "second_percent": 20, "third": null, "third_percent": 0, "fourth": null, "fourth_percent": 0}, "nominal_atomic_percent": {"Al": 9.52, "O": 52.38, "Zn": 38.1}, "method": "One cell of this glass, which learned potentials quenched from the melt and DFT then relaxed. One cell's values scatter about the glass's. Springs kept the hot anions from pairing. So fast a quench leaves more disorder than a real glass has, and the composition may really crystallise or unmix. VASP then calculated the cells in r²SCAN+rVV10 at one k-point, without spin. A cell counts as relaxed if no force is over 0.15 eV/Å. A learned potential proposes how the ions follow a strain or a field, and directions in which it slides are pinned. That can leave one cell's modulus a fifth too high. The moduli are Voigt's averages, an upper bound. Neighbours are counted within 1.32 times the cation's usual distance to its three nearest anions, and their means are over the cations. The mean bond length averages each kind of bond's median. The formation energy is from the elements' crystals and molecules, whose runs had their own cutoff and k-meshes, with no correction. The electrons' responses are plain r²SCAN's. The spectrum is of independent electrons on a finer mesh, with the empty bands raised by HSE06's shift. Tauc's line is fitted where α is 30,000 to 200,000 per cm, and no gap is given where it ends well below the cells' lowest transitions. The index is at 633 nm, from ε∞ in a finite field, with that spectrum's dispersion.", "check_against_measurements": {"summary": "Against measurements on dense films and bulk glasses of oxides and oxynitrides, this method's mean error, and its root-mean-square error in a change, were: density 1% low and 5% (45 cases); Young's modulus 18% low and 21% (29 cases); index 1% high and 3% (34 cases); dielectric constant κ 3% low and 37% (76 cases); Tauc gap 13% low and 23% (31 cases, and 1 with no value). Over amorphous materials of all sorts, they were 1% high and 2% for 50 bond lengths, and 1% high and 13% for 53 coordination numbers. No formation energy or thermal conductivity was compared.", "properties": {"density": {"bar": "met", "least_change_taken_as_resolved": "12%"}, "Young's modulus": {"bar": "missed, with an error in a change of 21% (23% among films), against a bar of 11% and 64% for predicting no change", "least_change_taken_as_resolved": "26%"}, "refractive index": {"bar": "missed, with an error in a change of 4.1% among films, against a bar of 3.5% and 19% for predicting no change", "least_change_taken_as_resolved": "7%"}, "dielectric constant κ": {"bar": "missed, with an error in a change of 37% (45% among films), against a bar of 15% and 90% for predicting no change", "least_change_taken_as_resolved": "57%"}, "mean bond length": {"bar": "missed, with an error in a change of 2.7% among films, against a bar of 2% and 22% for predicting no change", "least_change_taken_as_resolved": "4%"}, "mean coordination number": {"bar": "missed, with an error in a change of 13% (15% among films), against a bar of 10% and 69% for predicting no change", "least_change_taken_as_resolved": "17%"}}}, "atoms_in_the_cell": {"Al": 10, "O": 55, "Zn": 40}, "density_g_per_cm3": 4.977, "youngs_modulus_gpa": 89.158, "mean_coordination": 4.12, "mean_bond_length_angstrom": 1.938, "formation_energy_ev_per_atom": -1.931, "bulk_modulus_gpa": 87.767, "shear_modulus_gpa": 33.501, "failures": [], "structure_from_the_learned_potential": {"cubic_cell_side_angstrom": 10.856, "positions_angstrom": {"Al": [[8.947, 4.067, 1.151], [10.143, 0.6, 3.532], [2.547, 2.847, 9.714], [9.142, 7.885, 8.003], [4.69, 7.376, 10.722], [9.217, 5.714, 3.888], [6.038, 0.222, 0.14], [7.463, 8.915, 0.261], [9.349, 8.688, 5.0], [2.546, 7.438, 8.568]], "O": [[10.265, 10.115, 4.643], [5.18, 10.541, 6.726], [4.016, 4.346, 6.409], [2.84, 1.614, 8.416], [6.326, 9.819, 1.452], [6.363, 0.931, 3.777], [2.196, 6.453, 7.183], [9.549, 1.819, 4.731], [1.099, 10.36, 10.741], [9.196, 5.569, 2.085], [8.267, 0.288, 7.228], [3.625, 0.348, 2.222], [6.339, 6.277, 3.026], [1.831, 1.998, 0.219], [4.074, 6.15, 1.046], [1.583, 3.324, 5.798], [7.439, 8.157, 7.707], [4.53, 0.171, 10.184], [7.969, 5.632, 5.142], [9.447, 6.183, 8.354], [6.441, 7.503, 10.735], [6.54, 2.696, 5.917], [9.675, 4.409, 10.328], [3.996, 3.599, 10.368], [1.439, 6.958, 9.976], [3.608, 8.622, 0.523], [6.08, 2.33, 8.618], [7.567, 8.989, 4.856], [9.589, 8.885, 9.367], [10.288, 1.2, 9.299], [10.05, 8.417, 6.592], [0.794, 0.382, 6.913], [7.867, 3.403, 2.759], [4.24, 7.191, 9.031], [7.249, 4.541, 0.388], [1.319, 3.94, 8.936], [2.351, 9.498, 5.081], [6.755, 5.23, 8.058], [9.842, 2.484, 1.296], [1.732, 4.394, 1.907], [8.638, 8.096, 1.188], [5.192, 7.445, 6.091], [2.962, 6.104, 4.146], [9.656, 7.415, 3.906], [0.875, 1.058, 2.983], [10.595, 4.806, 4.371], [4.337, 8.475, 3.642], [1.169, 7.371, 2.408], [7.393, 10.378, 10.126], [3.489, 1.505, 5.007], [9.293, 3.35, 7.231], [8.868, 0.103, 2.438], [1.864, 9.042, 8.297], [4.499, 3.542, 2.96], [6.297, 1.782, 0.893]], "Zn": [[3.433, 3.497, 4.713], [3.702, 6.241, 5.941], [10.841, 1.08, 0.307], [4.472, 9.454, 2.046], [6.247, 4.351, 2.922], [1.275, 5.403, 3.445], [9.888, 0.511, 6.243], [2.872, 0.173, 0.383], [10.191, 7.64, 2.046], [2.088, 4.526, 7.215], [7.442, 6.462, 1.387], [0.531, 8.751, 9.919], [4.44, 6.62, 2.945], [3.527, 4.252, 1.267], [2.214, 1.616, 6.499], [1.038, 2.687, 1.988], [7.683, 2.138, 7.448], [6.699, 7.117, 4.85], [7.273, 10.118, 3.244], [7.707, 2.379, 4.426], [6.975, 9.733, 6.728], [0.173, 5.564, 9.53], [5.584, 3.827, 7.323], [10.529, 3.326, 5.567], [2.287, 8.06, 3.828], [4.291, 9.164, 5.555], [8.441, 5.118, 6.904], [5.9, 3.243, 10.385], [1.021, 9.278, 6.515], [8.041, 1.658, 1.749], [4.701, 0.815, 8.382], [2.289, 7.162, 0.902], [8.0, 5.265, 9.561], [10.273, 3.07, 8.927], [1.31, 0.228, 8.811], [5.357, 1.181, 5.453], [8.942, 10.706, 9.033], [2.448, 0.289, 3.832], [5.891, 7.026, 7.932], [5.001, 1.67, 2.547]]}}, "structure_relaxed_by_dft": {"cubic_cell_side_angstrom": 10.79, "positions_angstrom": {"Al": [[8.853, 4.062, 1.187], [10.108, 0.629, 3.488], [2.513, 2.806, 9.653], [9.025, 7.827, 7.962], [4.78, 7.362, 10.651], [9.167, 5.676, 3.87], [5.989, 0.118, 0.159], [7.769, 8.794, 10.689], [9.328, 8.649, 4.982], [2.49, 7.422, 8.575]], "O": [[10.249, 10.059, 4.578], [5.135, 10.479, 6.671], [3.952, 4.337, 6.427], [2.824, 1.587, 8.365], [6.313, 9.671, 1.411], [6.388, 0.889, 3.726], [2.129, 6.467, 7.165], [9.462, 1.809, 4.678], [1.011, 10.202, 0.029], [9.11, 5.609, 2.059], [8.209, 0.288, 7.113], [3.604, 0.297, 2.232], [6.324, 6.247, 3.025], [1.82, 1.919, 0.21], [4.189, 6.104, 1.022], [1.57, 3.336, 5.76], [7.347, 8.117, 7.644], [4.482, 0.104, 10.12], [7.96, 5.616, 5.152], [9.374, 6.156, 8.327], [6.573, 7.419, 10.535], [6.471, 2.711, 5.876], [9.508, 4.391, 10.277], [3.964, 3.589, 10.235], [1.381, 6.907, 9.959], [3.631, 8.548, 0.53], [6.054, 2.281, 8.562], [7.557, 8.92, 4.779], [9.293, 8.749, 9.471], [10.25, 1.152, 9.307], [9.958, 8.46, 6.627], [0.793, 0.422, 6.893], [7.844, 3.403, 2.732], [4.198, 7.179, 8.996], [7.1, 4.471, 0.478], [1.267, 3.9, 8.914], [2.329, 9.447, 5.079], [6.692, 5.184, 8.038], [9.793, 2.506, 1.281], [1.694, 4.479, 1.728], [8.632, 8.206, 1.281], [5.148, 7.399, 6.055], [2.963, 5.938, 4.132], [9.719, 7.345, 3.951], [0.895, 1.144, 2.974], [10.521, 4.686, 4.231], [4.277, 8.369, 3.649], [1.221, 7.321, 2.388], [7.332, 10.357, 9.986], [3.488, 1.554, 4.955], [9.252, 3.304, 7.202], [8.915, 0.107, 2.322], [1.75, 9.014, 8.341], [4.471, 3.524, 2.869], [6.234, 1.706, 0.886]], "Zn": [[3.416, 3.562, 4.658], [3.644, 6.221, 5.94], [10.718, 0.981, 0.432], [4.508, 9.367, 2.076], [6.203, 4.347, 2.534], [1.258, 5.371, 3.364], [9.851, 0.54, 6.177], [2.835, 0.065, 0.406], [10.186, 7.63, 2.068], [2.032, 4.524, 7.201], [7.427, 6.646, 1.491], [0.403, 8.657, 9.951], [4.418, 6.522, 2.958], [3.519, 4.228, 1.205], [2.226, 1.642, 6.459], [1.028, 2.745, 1.907], [7.629, 2.138, 7.376], [6.659, 7.057, 4.843], [7.313, 9.993, 3.096], [7.632, 2.435, 4.391], [6.921, 9.677, 6.613], [0.129, 5.503, 9.53], [5.509, 3.783, 7.315], [10.464, 3.29, 5.518], [2.27, 8.021, 3.813], [4.258, 9.116, 5.526], [8.39, 5.064, 6.909], [5.851, 3.159, 10.322], [1.019, 9.26, 6.506], [7.968, 1.641, 1.749], [4.68, 0.777, 8.338], [2.354, 7.042, 0.891], [7.84, 5.295, 9.59], [10.175, 3.022, 8.927], [1.298, 0.228, 8.816], [5.341, 1.172, 5.38], [8.847, 10.746, 8.915], [2.43, 0.318, 3.823], [5.819, 6.959, 7.879], [4.967, 1.634, 2.543]]}}, "run_times": ["melt and quench on the learned potential PET-MAD-S 1.6 (with VASP's single points, to correct its pressure), 6 runs (103 to 105 atoms): 2,091 to 3,315 s each on 16 vCPUs (AMD EPYC, Intel Xeon).", "r²SCAN+rVV10 relaxation in VASP, 6 runs (103 to 105 atoms): 854 to 2,704 s each on 16 vCPUs (AMD EPYC, Intel Xeon).", "r²SCAN response to a field in VASP, 4 runs (103 to 105 atoms): 1,673 to 3,109 s each on 16 vCPUs (AMD EPYC, Intel Xeon).", "r²SCAN+rVV10 force constants in VASP, 4 runs (103 to 105 atoms): 1,092 to 1,158 s each on 16 vCPUs (AMD EPYC, Intel Xeon).", "r²SCAN+rVV10 elastic constants in VASP, 6 runs (103 to 105 atoms): 1,815 to 3,189 s each on 16 vCPUs (AMD EPYC, Intel Xeon).", "HSE06 levels in VASP, 4 runs (103 to 105 atoms): 217 to 360 s each on 16 vCPUs (AMD EPYC, Intel Xeon).", "r²SCAN optical spectrum in VASP, 4 runs (103 to 105 atoms): 1,338 to 2,295 s each on 16 vCPUs (AMD EPYC, Intel Xeon).", "r²SCAN response to a field in VASP (again, by damped steps, as the Born charges had missed their sum rule), 3 runs (103 to 105 atoms): 2,181 to 4,093 s each on 16 vCPUs (AMD EPYC)."]}